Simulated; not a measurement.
{"formula": "C6H6Au2N4Sn", "space_group": "C2/c", "property": "Mössbauer parameters", "of": {"nucleus": "197Au"}, "method": {"name": "r²SCAN+rVV10", "program": "dft", "known_error": "Those of linear gold(I) were 11 to 38% too small, and those of square-planar gold(III) up to 1.9 mm/s off, most of all where the measured one is near zero."}, "notes": ["Spin–orbit coupling is left out, which can move the gradients at and beside Au and Sn. In our tests it moved some heavy elements' by next to nothing, and Bi's in Bi₂Se₃ by over half.", "The line was fitted to shifts from −1.47 to +2.45 mm/s, so one outside that range may be further off.", "The remaining notes are on the crystal's structure and ground state.", "The gap in r²SCAN+rVV10 is typically 20 to 30% too narrow, by our tests.", "With spin–orbit coupling a gap in r²SCAN+rVV10 is usually too narrow, so it needn't be nearer the real one than the gap without."], "caution": "The crystal's structure or ground state is in some doubt; see the notes after the results.", "values": {"sites": {"Au1": {"isomer_shift_mm_per_s": null, "quadrupole_splitting_mm_per_s": -8.87, "Vzz_1e21_V_per_m2": -83.4, "asymmetry": 0.12, "Vzz_axis": "towards a neighbouring C"}, "Au2": {"isomer_shift_mm_per_s": null, "quadrupole_splitting_mm_per_s": -9.5, "Vzz_1e21_V_per_m2": -89.5, "asymmetry": 0.07, "Vzz_axis": "towards a neighbouring C"}}}, "structure": {"cell": {"a": 18.242, "b": 10.605, "c": 6.318, "beta": 109.47}, "sites": [["Au", "4a", 0, 0, 0], ["Au", "4e", 0, 0.2672, 0.25], ["Sn", "4c", 0.25, 0.25, 0], ["C", "8f", 0.099, 0.2727, 0.5014], ["C", "8f", 0.1055, 0.0674, 0.0537], ["C", "8f", 0.196, 0.3946, 0.1241], ["N", "8f", 0.1573, 0.2749, 0.6496], ["N", "8f", 0.1665, 0.1104, 0.0819], ["H", "8f", 0.1341, 0.3943, 1.0282], ["H", "8f", 0.2053, 0.3746, 0.3], ["H", "8f", 0.222, 0.4847, 0.1074]], "relaxed_in": "r²SCAN+rVV10", "starting_structure": "a measured one from the Crystallography Open Database"}, "ground_state": {"method": "r²SCAN+rVV10", "program": "dft", "energy_above_hull_meV_per_atom": 332, "magnetic_order": "none"}, "notes_on_the_results": {"notes": ["The parameters are for atoms at rest. Velocities are for the γ ray of 77.3 keV. The splitting has the sign of eQVzz, for the ground level's tabulated quadrupole moment Q of +547 mb (Stone, IAEA, INDC(NDS)-0833, 2021). A site's number counts its element's sites in the structure's order.", "At Au1 the isomer shift comes out as +3.93 mm/s.", "At Au2 the isomer shift comes out as +4.22 mm/s.", "By Löwdin's projections in the DFT code, Au1's d orbitals hold 9.48 electrons, and dxy + dx²−y² − (dxz + dyz)/2 − dz² is +0.38, with z along the axis of Vzz; Au2's d orbitals hold 9.49 electrons, and dxy + dx²−y² − (dxz + dyz)/2 − dz² is +0.38, with z along the axis of Vzz. These counts move charge from anions to cations, so they compare only between sites with like neighbours, and to about 0.03 electron. A positive imbalance makes Vzz more positive, but uneven p orbitals, which aren't counted, often outweigh it.", "The isomer shift is against a source in Pt, from the density at the nucleus by a straight line that is fitted to the measured shifts of 12 sites. It misses those by nearly a fifth of their range, so the shift isn't given as a value.", "The remaining notes are on the crystal's structure and ground state.", "Its volume ends 7% smaller than in the measured structure from which it began."]}, "run_times": {"this_property": ["r²SCAN+rVV10 single point with electric field gradients (38 atoms, 72 k-points): 91 s on 4 vCPUs (Intel Xeon).", "r²SCAN+rVV10 single point (38 atoms, 72 k-points): 23 s on 16 vCPUs (AMD EPYC).", "Together these used 12 vCPU-minutes."]}}